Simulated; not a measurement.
{"formula": "Na2TlMnO4", "space_group": "P2/m", "property": "refractive index and optical absorption", "method": {"name": "r²SCAN+U by independent particles, moved to HSE06's gap, without excitons, local fields, phonons or spin–orbit coupling", "program": "dft", "known_error": "We have no test on magnets, and in our tests on 54 other crystals with direct gaps over 1.2 eV, it missed the refractive index measured below the gap by 3% on average."}, "notes": ["The onsets share the error of HSE06's gap. In our tests on 44 magnetic insulators of 3d metals, HSE06 missed the measured gap, mostly an edge of absorption, by 0.7 eV on average, and was usually too wide.", "The remaining notes are on the crystal's structure and ground state.", "In our tests on oxides, the gap in r²SCAN with a U missed measured ones by 0.5 eV on average, and was about as often too wide as too narrow.", "r²SCAN+U can choose the wrong magnetic order, or give one to a crystal that really has none."], "caution": "Some of these results are doubtful; see the notes after them.", "structure": {"cell": {"a": 5.487, "b": 3.286, "c": 5.639, "beta": 107.3}, "sites": [["Na", "1a", 0, 0, 0], ["Na", "1e", 0.5, 0.5, 0], ["Tl", "1f", 0, 0.5, 0.5], ["Mn", "1g", 0.5, 0, 0.5], ["O", "2m", 0.2822, 0, 0.7114], ["O", "2n", 0.2721, 0.5, 0.2859]], "relaxed_in": "r²SCAN+U (U = 1.7 eV on Mn)", "starting_structure": "a calculated one from the Alexandria database"}, "values": {"refractive_index_at_long_wavelengths": 2.07, "electronic_permittivity": 4.27, "refractive_index_at_589_nm": 2.16, "refractive_index_at_589_nm_by_polarisation": {"at 33° from c": 2.01, "along b": 2.13, "at 16° from a": 2.33}, "birefringence_at_long_wavelengths": 0.286, "birefringence_at_589_nm": 0.318, "abbe_number": null, "onset_of_direct_absorption_at_1_per_μm_eV": 3.05, "onset_above_band_gap_eV": 1.08, "onset_of_direct_absorption_at_10_per_μm_eV": 3.92, "direct_absorption_at_589_nm_per_μm": 0.19, "efficiency_of_an_ideal_solar_cell_0.5_μm_thick_by_direct_absorption_percent": 6.4}, "ground_state": {"method": "r²SCAN+U", "program": "dft", "energy_above_hull_meV_per_atom": 79, "magnetic_order": "antiferromagnetic"}, "notes_on_the_results": {"notes": ["Every transition is moved up by 1.23 eV, which makes the least direct gap 1.98 eV, as in HSE06. That is also its band gap.", "The transition across r²SCAN+U's least direct gap is forbidden or nearly so: its Kane energy 2|p|²/m is under 0.01 eV. The first transition at that point whose mean Kane energy is 1 eV or more lies 2.88 eV higher.", "Direct absorption that is under 1 per μm, but can still matter in a thick piece, begins at the least direct gap of 1.98 eV.", "Some polarisation reaches 1 per μm at 2.87 eV, and at 3.43 eV all of them do, a spread of 0.57 eV. The first polarisation lies at 3° from c and the last perpendicular to the ab plane, 15° apart. In between, the strongest absorption falls back to 1.5 per μm, at 3.25 eV.", "Up to 9 eV, the mean ε₂, smoothed by 0.1 eV, has peaks of 4.8 at 5.5 eV, 4.7 at 6.4 eV, 3.9 at 7.6 eV and 3.7 at 8.6 eV.", "Light of 589 nm lies above the direct gap, so the index there is the real part of a complex one, which we haven't tested and which can change fast with the wavelength. The mean index rises by 0.0699 from 656 to 486 nm, for an Abbe number of 16.7, which doesn't count, since the crystal absorbs at or near those wavelengths.", "Sunlight (AM1.5G) offers 15.1 mA/cm² above the band gap of 1.98 eV, of which a film 500 nm thick on a mirror, with no reflection at its front, absorbs 4.2. With only the radiative loss of a perfect absorber with that gap, a film's efficiency would be 6.4%. That is as uncertain as the absorption near the edge.", "The shift exceeds the gap that it corrects, so the strength of the absorption near the edge is uncertain. Where that absorption is strong, the index is uncertain too, even at long wavelengths. In a magnet one shift for all transitions is crude, and those within an ion's own shell, which colour many such crystals, are missing. If p, d or f levels of Tl form a band edge, spin–orbit coupling mixes them, which can brighten a weak or forbidden transition, though not one that parity forbids, and can shrink the spread between polarisations."]}, "run_times": {"this_property": ["HSE06 single point with band energies (16 atoms, 40 k-points, bands at 4 k-points, spin-polarised): 33 s on 16 vCPUs (Intel Xeon).", "r²SCAN+U single point with independent-particle optics (16 atoms, 210 k-points, 105-point k-mesh for the optics, 125 bands, k·p interpolation between the k-points, spin-polarised): 36 s on 16 vCPUs (AMD EPYC).", "r²SCAN+U single point with independent-particle optics (16 atoms, 210 k-points, 1 k-point for the optics, 31 empty bands, spin-polarised): 48 s on 16 vCPUs (Intel Xeon).", "Together these used 31 vCPU-minutes."]}}